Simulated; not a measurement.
{"formula": "Y4In2O", "space_group": "I4/mmm", "property": "surface energy and work function", "of": {"face": "(0 0 1)", "termination": "Y, with In at 0.51 Å beneath it as cut"}, "method": {"name": "r²SCAN on a slab", "program": "dft", "known_error": "In our r²SCAN tests, work functions were 0.2 eV too low on average and up to 0.7 (37 faces of 16 crystals), and five elements' mean surface energies within 21% of measurement; compounds' are untested."}, "notes": ["The surface stress is rough: in our test on one face of a metal, it went from 0.8 to 1.9 N/m with the mesh and the thickness.", "The cut breaks 9.3 Y–In (3.17 Å) bonds per nm², for the two new faces together.", "The slab is bare and stoichiometric. A learned potential (PET-OMat) chose its cut and starting positions, from which r²SCAN relaxed it. A reconstruction may have been missed, and no other thickness was tried."], "caution": "The crystal's structure or ground state is in some doubt; see the notes after the results.", "structure": {"cell": {"a": 4.631, "c": 16.449}, "sites": [["Y", "4c", 0, 0.5, 0], ["Y", "4e", 0, 0, 0.1691], ["In", "4e", 0, 0, 0.3619], ["O", "2a", 0, 0, 0]], "relaxed_in": "r²SCAN", "starting_structure": "a calculated one from the Alexandria database", "slab": {"atoms": 14, "thickness_A": 16.4, "surface_cell": {"a": 4.63, "b": 4.63, "gamma": 90.0}}}, "values": {"surface_energy_J_per_m2": 0.75, "work_function_eV": 3.18, "tensile_surface_stress_averaged_over_directions_N_per_m": 0.8, "outer_atoms_move_out_from_slab_middle_A": {"Y": -0.07}}, "ground_state": {"method": "r²SCAN", "program": "dft", "energy_above_hull_meV_per_atom": 49, "magnetic_order": "none"}, "notes_on_the_results": {"notes": ["The slab has a gap of 0.13 eV, at whose middle the Fermi level is taken.", "The remaining notes are on the crystal's structure and ground state.", "Another structure of this formula, one from Alexandria in space group P2_1/m, lies 9 meV per atom below the crystal.", "The ground state's bands, in r²SCAN, touch or overlap only slightly, and that functional can close a real gap."]}, "run_times": {"this_property": ["The learned potential PET-OMat, first guess at the structure, which DFT may not use (7 atoms): 15 s on 4 vCPUs (AMD EPYC).", "The learned potential PET-OMat, screening and relaxations of candidate slabs, 3 runs (at most 112 atoms): from 41 s (1 face) to 4.7 min (14 faces) on 16 vCPUs (AMD EPYC), summing to 6.5 min.", "r²SCAN relaxation in a fixed cell, 6 runs (cell with vacuum): from 26 s (14 atoms, 64 k-points, 5 steps) to 3.8 min (56 atoms, 16 k-points, 6 steps) on 16 vCPUs (Intel Xeon), summing to 13 min.", "r²SCAN single point, 4 runs: from 46 s (14 atoms, 144 k-points, cell with vacuum) to 66 s (7 atoms, 1,260 k-points) on 4 vCPUs (Intel Xeon), summing to 3.9 min.", "r²SCAN single point, 8 runs: from 28 s (14 atoms, 720 k-points) to 3.3 min (42 atoms, 48 k-points, cell with vacuum) on 16 vCPUs (Intel Xeon), summing to 14 min.", "r²SCAN single point with band energies (14 atoms, 144 k-points, bands at 17 k-points, cell with vacuum): 32 s on 16 vCPUs (Intel Xeon).", "Together these used 9.3 vCPU-hours.", "These runs were for 6 cuts of its faces together."]}}